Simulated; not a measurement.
{"formula": "BaCaMgAsP", "space_group": "Cmc2_1", "property": "point defect", "of": {"defect": "La on Ca's site"}, "method": {"name": "HSE06 supercell at one k-point, with the atoms held where r²SCAN+rVV10 left them after a search in PBEsol, and corrected for its size", "program": "VASP 6.6.1, with our DFT code for the band gap and the permittivities, and pydefect 0.10.1 for the correction"}, "notes": ["Charges from +1 to −1 were calculated, in a supercell of 50 atoms whose images lie 11.3 Å apart. There, at one mean-value k-point, away from Γ, VASP relaxed ten defect structures with PBEsol, and then, with r²SCAN+rVV10, the best at each charge that the defect held. A relaxation stops, often at its first step in the second functional, once it is predicted to gain under 4 meV more in the first or 8 meV in the second, and that gain is counted. One that runs out of steps may have up to 50 meV left. The size correction (after Kumagai and Oba) uses a static permittivity of 14.7 to 17.4 by axis.", "Only the nearest neighbours are listed, so longer bonds may be left out.", "A shallow level's depth isn't the hybrid's own, since the model takes its mass and permittivity from the study in r²SCAN."], "caution": "Some of these results are doubtful; see the notes after them.", "structure": {"cell": {"a": 4.394, "b": 17.381, "c": 7.118}, "sites": [["Ba", "4a", 0, 0.2018, 0], ["Ca", "4a", 0, 0.0287, 0.309], ["Mg", "4a", 0, 0.4066, 0.1412], ["As", "4a", 0, 0.4443, 0.5171], ["P", "4a", 0, 0.1613, 0.5511]], "relaxed_in": "r²SCAN+rVV10", "starting_structure": "a calculated one from the Open Quantum Materials Database"}, "values": {"host_band_gap_eV": 1.31, "stable_charges": [1, 0], "further_charges_may_be_stable": true, "transition_levels": [{"charges": "+1/0", "above_valence_band_eV": 1.29, "below_conduction_band_eV": 0.02, "kind": "shallow donor"}]}, "ground_state": {"method": "r²SCAN+rVV10", "program": "our DFT code", "energy_above_hull_meV_per_atom": 4, "magnetic_order": "none"}, "notes_on_the_results": {"notes": ["VASP then ran HSE06 on two of the defect's structures and on the perfect cell, with the atoms held. Those are the states that were stable in r²SCAN or might become so, with any other spin that lay lowest in PBEsol but that neither of the two could hold, and the hybrid hasn't tested any other charge. The valence-band top is the perfect cell's highest level, moved by r²SCAN's step from its k-point to the true top, and the gap of 1.3 eV is HSE06's by our DFT code.", "As the Fermi level rises through the gap, the defect's charge goes from +1 to 0. (+1/0) is shallow: no deeper state of its electron was found, and a hydrogen-like model with a calculated band mass of 0.36 free-electron masses binds it by roughly 0.019 eV. No negative state was found to be stable in the gap.", "Counting from the valence-band top, the study from r²SCAN+rVV10's energies, in the same gap, has (+1/0) shallow, about 0.019 eV from the conduction-band bottom by a hydrogen-like model.", "At a charge of +1, it has 1 P at 2.88 Å, 4 As at 3.04 to 3.08 Å and 4 Mg at 3.34 to 3.49 Å, where Ca had 1 P at 2.88 Å, 4 As at 3.03 to 3.06 Å and 4 Mg at 3.28 to 3.42 Å.", "In HSE06 some of the charge is in a band at a charge of 0, so that state is left out.", "Where La has a partly filled d or f shell, its levels are less sure, since its structures and spins come from semilocal functionals, and a hybrid too can misplace such a shell. At a charge of −1 the extra electrons spread widely from each of the search's usual starting structures that settled in PBEsol, whose conduction band lies too low. So four distorted starting structures were relaxed again at a k-point where that band lies 0.25 eV higher. None gave a settled structure with those electrons localised in the gap. A DX centre isn't ruled out.", "These further numbers aren't settled. A state at a charge of 0 isn't counted, since some of the charge is in a band. If it is counted, then by HSE06's own states, at +1 and 0, (+1/0) lies 0.13 eV inside the conduction band. The energy of so spread an electron depends on the cell. At its one k-point, the perfect crystal's lowest empty level lies 0.46 eV above the conduction-band bottom, and the electron gains up to 0.10 eV by exchange with itself.", "The remaining notes are on the crystal's structure and ground state.", "At its size, the gap in r²SCAN+rVV10 is typically 20 to 40% too narrow, by our tests, and can be under half the real one."], "on_the_method": {"known_error": "Twenty donors' levels were 0.13 eV from measured ones on average, but the eight deeper than 0.1 eV were 0.3 off and the worst 1.2."}}, "run_times": {"this_property": ["Our DFT code, r²SCAN single point, 2 runs (10 atoms): 15 s (40 k-points) and 27 s (162 k-points) on 4 vCPUs (AMD EPYC).", "Our DFT code, r²SCAN single point with band energies, 2 runs (10 atoms, 40 k-points): 12 s (bands at 8 k-points) and 29 s (bands at 63 k-points) on 4 vCPUs (AMD EPYC).", "Our DFT code, HSE06 single point with band energies (10 atoms, 48 k-points, bands at 2 k-points): 2.2 min on 16 vCPUs (Intel Xeon).", "Our DFT code, r²SCAN single point with band energies (10 atoms, 80 k-points, bands at 4 k-points): 15 s on 4 vCPUs (Intel Xeon).", "Our DFT code, r²SCAN DFPT Γ-point phonons, permittivity and Born charges with their ground state (10 atoms, 120 k-points, further k-points of its own for the field's response): 2.9 min on 16 vCPUs (Intel Xeon).", "pydefect, finite-size charge corrections, 10 runs: 2 to 3 s each on 4 vCPUs, summing to 21 s.", "Its runs, timed or not, include those on the perfect crystal, and the semilocal search for the defect's structures."]}}